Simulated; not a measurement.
{"formula": "ZrNiSi2", "space_group": "Cmcm", "property": "electric field gradients and quadrupole couplings", "method": {"name": "r²SCAN", "program": "our DFT code", "known_error": "In our tests on 74 crystals, 83 quadrupole couplings of various elements lay typically 10% from the measured ones, and within 25% four times in five, though small ones can be far off."}, "notes": ["The gradients are for atoms at rest. Vzz is the tensor's principal value of largest size. A coupling is the size of eQVzz/h, for the isotope's tabulated quadrupole moment Q (Stone, IAEA, INDC(NDS)-0833, 2021). A site's number counts its element's sites in the structure's order.", "The gradient at Ni is less sure than the known error says. In our repeats of gradients over 0.3 × 10²¹ V/m² that passed our other checks, our DFT code's and VASP's sizes differed by over a quarter at 17 of 48 sites of Ni and 12 of 44 of Ir, against 4% of all others."], "caution": "Some of these results are doubtful; see the notes after them.", "structure": {"cell": {"a": 3.696, "b": 16.478, "c": 3.816}, "sites": [["Zr", "4c", 0, 0.0954, 0.25], ["Ni", "4c", 0, 0.3284, 0.25], ["Si", "4c", 0, 0.4605, 0.25], ["Si", "4c", 0, 0.7486, 0.25]], "relaxed_in": "r²SCAN", "starting_structure": "a calculated one from the Alexandria database"}, "values": {"sites": {"Zr": {"Vzz_1e21_V_per_m2": 4.84, "asymmetry": 0.26, "isotope": "91Zr", "quadrupole_coupling_size_MHz": 20.6, "highest_NQR_line_MHz": 6.09}, "Ni": {"Vzz_1e21_V_per_m2": 0.86, "asymmetry": 0.86, "Vzz_axis": "along c", "isotope": "61Ni", "quadrupole_coupling_size_MHz": 3.37, "highest_NQR_line_MHz": 1.88}, "Si1": {"Vzz_1e21_V_per_m2": -2.1, "asymmetry": 0.67}, "Si2": {"Vzz_1e21_V_per_m2": -2.51, "asymmetry": 0.31}}}, "ground_state": {"method": "r²SCAN", "program": "our DFT code", "energy_above_hull_meV_per_atom": 9, "magnetic_order": "none"}, "notes_on_the_results": {"notes": ["By Löwdin's projections, Ni's d orbitals hold 8.92 electrons, and dxy + dx²−y² − (dxz + dyz)/2 − dz² is 0.00, with z along the axis of Vzz. These counts move charge from anions to cations, so they compare only between sites with like neighbours, and to about 0.03 electron. A positive imbalance makes Vzz more positive, but uneven p orbitals, which aren't counted, often outweigh it.", "At Zr, Si1 and Si2, a coarser mesh of k-points may change the gradient by up to a quarter, or by 0.04 × 10²¹ V/m² where it is small.", "Where the asymmetry is near 1, Vzz's sign and axis say little.", "The remaining notes are on the crystal's structure and ground state.", "Learned potentials relaxed some other structures of this formula and put them higher, and DFT didn't calculate them, so one may still be lower."]}, "run_times": {"this_property": ["Our DFT code, r²SCAN single point with electric field gradients, 2 runs (8 atoms): 13 s (1,600 k-points) and 22 s (3,500 k-points) on 16 vCPUs (AMD EPYC).", "Our DFT code, r²SCAN single point (8 atoms, 720 k-points): 18 s on 4 vCPUs (AMD EPYC).", "Together these used 11 vCPU-minutes."]}}